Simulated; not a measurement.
{"formula": "CaNi2As2", "space_group": "P4/nmm", "property": "band gap", "method": {"name": "HSE06, without phonons or spin–orbit coupling", "program": "dft", "known_error": "In our tests HSE06 closed several narrow gaps, of up to 0.3 eV, and an optical one of 0.75 eV. A zero can also be false where the real crystal has a lower symmetry."}, "caution": "The crystal's structure or ground state is in some doubt; see the notes after the results.", "structure": {"origin_choice": 2, "cell": {"a": 4.125, "c": 9.511}, "sites": [["Ca", "2c", 0.25, 0.25, 0.2478], ["Ni", "2a", 0.75, 0.25, 0], ["Ni", "2c", 0.25, 0.25, 0.6221], ["As", "2b", 0.75, 0.25, 0.5], ["As", "2c", 0.25, 0.25, 0.8693]], "relaxed_in": "r²SCAN", "starting_structure": "a calculated one from the Alexandria database"}, "values": {"band_gap_eV": 0.0}, "measured": ["Measured on CaNi2As2 (I4/mmm): band gap 0 eV (a metal, no gap)."], "ground_state": {"method": "r²SCAN", "program": "dft", "energy_above_hull_meV_per_atom": 9, "band_gap_eV": 0.0, "magnetic_order": "none"}, "notes_on_the_results": {"notes": ["The remaining notes are on the crystal's structure and ground state.", "The crystal lies 9 meV per atom above another structure of this formula, one from the Materials Project in space group I4/mmm."]}, "run_times": {"this_property": ["HSE06 single point with band energies (10 atoms, 147 k-points, bands at 6 k-points): 29 s on 16 vCPUs (AMD EPYC)."]}}